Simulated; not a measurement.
{"formula": "Sn2BiSb", "space_group": "R-3m", "property": "orbital make-up of the electronic states", "method": {"name": "r²SCAN+rVV10, with Löwdin's projections of the states", "program": "our DFT code", "known_error": "In our tests on 61 crystals, our DFT code and VASP agreed within 0.05 eV on a centre and 1 point on a share nine times in ten, but another choice of orbitals often changes a share by 10 to 60% of itself, and typically moves a centre by 0.1 eV, or by 0.3 for an early metal's d and 0.7 for a metal's p."}, "notes": ["Our DFT code projects the states on free atoms' orbitals, made orthogonal by Löwdin's method, and our own script averages over energy, so counts and shares are approximate.", "A shell's centre is the mean energy of the middle 80% of its filled states, over all its element's atoms, and its marks are the means around their 10% and 90% points. Its count includes its share of the bonds, so a formally empty shell has one too.", "Energies are from the Fermi level, and states are counted down to −17 eV. A shell may have gaps between its marks, so its centre is a mean and needn't be a level. Weight in a distant band can pull a mark far out, and the centre too.", "Densities of states are of both spins, and are converged to about 5%, except beside narrow peaks and in dips. Those at the Fermi level are averaged over about 0.1 eV, so beside a steep edge they take in its tail.", "The rest of the states lies in shells that aren't named, such as most elements' outer s, or in no orbital, as between the atoms.", "These states are calculated without spin–orbit coupling, which would split Bi 6p, Sb 5p and Sn 5p."], "structure": {"cell": {"a": 4.363, "c": 21.571}, "sites": [["Sn", "6c", 0, 0, 0.247], ["Bi", "3a", 0, 0, 0], ["Sb", "3b", 0, 0, 0.5]], "relaxed_in": "r²SCAN+rVV10", "starting_structure": "a calculated one from the Alexandria database"}, "values": {"filled_shells": {"Sn 5s": {"electrons_per_atom": 1.6, "centre_eV": -6.85, "lower_mark_eV": -10.4, "upper_mark_eV": -2.3}, "Sn 5p": {"electrons_per_atom": 2.3, "centre_eV": -3.25, "lower_mark_eV": null, "upper_mark_eV": -0.7}, "Bi 6s": {"electrons_per_atom": 1.8, "centre_eV": -10.84, "lower_mark_eV": -12.1, "upper_mark_eV": -5.5}, "Bi 6p": {"electrons_per_atom": 3.2, "centre_eV": -2.71, "lower_mark_eV": -7.1, "upper_mark_eV": -0.5}, "Sb 5s": {"electrons_per_atom": 1.7, "centre_eV": -9.21, "lower_mark_eV": -11.0, "upper_mark_eV": -4.2}, "Sb 5p": {"electrons_per_atom": 3.3, "centre_eV": -3.02, "lower_mark_eV": -7.3, "upper_mark_eV": -0.7}}, "states_at_the_fermi_level_per_eV_per_atom": 0.43, "mean_states_per_eV_per_atom_in_ranges_from_the_fermi_level": {"−1.5 to 0 eV": 0.57, "−0.3 to 0 eV": 0.52, "0 to 0.3 eV": 0.39, "0 to 1.5 eV": 0.39}, "shares_at_the_fermi_level_percent": {"Sn 5p": 32, "Bi 6p": 28, "Sb 5p": 21, "Sn 5s": 12, "Sb 5s": 2, "Bi 6s": 1, "the rest": 2}, "states_at_the_fermi_level_per_eV_per_atom_of_its_element": {"Sn 5s": 0.1, "Sn 5p": 0.28, "Bi 6s": 0.026, "Bi 6p": 0.49, "Sb 5s": 0.036, "Sb 5p": 0.37}}, "ground_state": {"method": "r²SCAN+rVV10", "program": "our DFT code", "energy_above_hull_meV_per_atom": 40, "magnetic_order": "none"}, "notes_on_the_results": {"notes": ["Part of Sn 5p lies far down, among the s bands, which pull its lower mark down to −9.9 eV, so that isn't given as a value.", "Within 1.5 eV of the Fermi level the density of states, per eV and atom and averaged over about 0.1 eV, is highest (0.63) at the lower end of that range. Within 1.5 eV of the Fermi level it is lowest (0.23) at +1.25 eV."]}, "run_times": {"this_property": ["Our DFT code, r²SCAN+rVV10 single point with density of states (4 atoms, 10×10×10 k-mesh, 18×18×18 k-mesh for the density of states): 13 s on 16 vCPUs (AMD EPYC)."]}}